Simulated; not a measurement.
{"step": "Mo(NH3)(OH)* → Mo(NH2)(OH)* + H*", "face": "β-Mo₂N(001)", "about": "Part of a network of reactions for the thermal atomic layer deposition of Mo2N on itself. The slab was cut from the crystal at rev-vdW-DF2's lattice (a = 4.244, c = 7.987 Å), and is 10.3 Å thick, with its lowest 67% of atoms held and Mo and N outermost. In rev-vdW-DF2 it had the lowest surface energy of 12 endings with the film's own formula, of 8 low-index faces that aren't polar, each in its smallest cell. In rev-vdW-DF2's tests of this slab with Cl, CO and an adatom, a finer k-mesh than the energies' moved an energy of adsorption by up to 0.03 eV (1.3%), a wider cell (where the site was the same) by 0.01 eV (0.4%), and more held layers by 0.01 eV (0.6%), where the percentages are of those energies' mean size. In rev-vdW-DF2 3.5% of the bulk crystal's phonon modes are imaginary, down to 125i cm⁻¹, so it may distort, though this slab didn't. By that functional's static energies this ending would take up more N wherever the film is stable, so a lone fragment here binds to a face that would probably be partly covered. Vibrations are taken on a rigid slab, so by the reduced mass the stretch of a bond to one of its N, other than H's, can be a quarter or more too low. The film is taken to be this form of the crystal, though it may grow in another, or be amorphous.", "method": "Plane-wave PAW DFT in our DFT code. rev-vdW-DF2 made the structures and vibrations, from starts that learned potentials proposed, and r²SCAN+rVV10, optB88-vdW and RPBE are single points on those structures. optB88-vdW is close kin to rev-vdW-DF2, so their agreement shows little, and RPBE has no dispersion, so it binds large fragments too weakly. A star marks what is adsorbed. Each fragment is alone in its cell on a clean face, where a film that grows is crowded and rough. Energies are electronic, with no zero-point energy unless they say so. The slab is Mo72N36, with its lowest 72 atoms held, in a cell of 1.08 nm² by 27.5 Å, with a dipole correction. Its k-mesh is 2×2 shifted for structures and 3×3 shifted for energies, which are extrapolated from a Gaussian smearing of 0.2 eV. Each energy had a search for lower electronic states. rev-vdW-DF2's also tested for a magnet, and the other methods have spin only where it found one. Wavenumbers are with the slab held still, so by the reduced mass the stretch of a bond to one of its atoms is too low, by up to about half where that atom is much the lighter. Reactants and products are each at their lowest found, and apart, from runs that aren't among those timed here. Atoms count as bonded within 1.22 times the sum of their covalent radii plus 0.1 Å, and hollows of different stacking aren't told apart.", "search": "The learned potential PET-MAD began 18 scans and 40 guesses with the bonds half made, and refined the lowest, which it also tried at 24 other places. Another learned potential climbed from 32 copies of the lowest tops. DFT tried 3 of the lowest paths, and a lower one may exist. Moves between sites and conformers are taken to be faster than the step. One calculator jumped between all these structures, which is the likely cause of any warning on its trajectory's energy.", "known_errors": ["Against 15 barriers of small molecules on Ru, Rh, Ir and NiAl, derived from measurements (three are those of functionals that match molecular beams, one of them RPBE), the mean absolute error was 0.41 eV (46% of the mean size) in rev-vdW-DF2, 0.50 (55%) in r²SCAN+rVV10, 0.35 (39%) in optB88-vdW and 0.16 (18%) in RPBE. On average rev-vdW-DF2 put the 7 from the gas 0.56 eV (77%) too low, the 5 splittings on the surface 0.29 eV (31%) too low and the 3 recombinations 0.28 eV (22%) too high. In rev-vdW-DF2, 29 differences between them of over 0.2 eV (0.87 on average) were 58% off, and 86% had the right sign. So rev-vdW-DF2 missed our pass mark (0.2 eV and 25%, with differences under 50% off and 85% right in sign). RPBE met it. Trends between faces are barely tested. No measured case had a halogen, a precursor or a large ligand, or was on Mo or a silicide.", "In all 26 whole reactions that were checked against tabulated enthalpies (of metal halides, carbonyls and RuO₄), all four methods put the way from the gaseous precursor to the film too far uphill, by a mean 1.6 to 1.9 eV a molecule (47% to 57% of the mean size). Their spread doesn't show this error, and how it's shared among the steps is unknown.", "A random 162 steps were searched again on PET-MAD alone, about three times as hard and from another seed. In rev-vdW-DF2 its top was over 0.1 eV lower (about 14% of a typical barrier) in 24, and that much higher in 11. Only 10 of the lower ones were converged saddles that lead to the products, and those were at most 0.5 eV lower.", "As a test of the program alone, VASP made r²SCAN+rVV10 single points on the same structures for 1099 steps of smaller fragments without spin. Its barriers differed from our DFT code's by a mean 0.004 eV (0.6% of their mean size), and by at most 0.03."], "outcome": "The top is a saddle that was converged on DFT's forces, with a negative curvature along its mode. DFT relaxations from its two sides gave the structures before and after it. Those could stop at 0.05 eV/Å, so either may be a shelf and no true minimum.", "top_above_the_reactants_eV": {"rev-vdW-DF2": 0.58, "r²SCAN+rVV10": 0.65, "optB88-vdW": 0.62, "RPBE": 0.78, "range": "0.20 eV, 30% of their mean size (0.07 eV without RPBE)"}, "reaction_energy_eV": {"rev-vdW-DF2": -1.17, "r²SCAN+rVV10": -1.21, "optB88-vdW": -1.13, "RPBE": -0.93, "range": "0.28 eV, 25% of their mean size (0.08 eV without RPBE)", "signs": "agree"}, "rates": {"about": "By transition-state theory, at kT/h over the highest in free energy of the top and the two sides, with no tunnelling, diffusion or count of equivalent paths. Where two fragments meet, a constant is per site, and is to be multiplied by both coverages. The adsorbate's atoms vibrate harmonically on a rigid slab, with imaginary modes and those under 50 cm⁻¹ raised to that, which understates the entropy of what is loosely bound.", "°C": [200, 300, 400], "forward": {"rev-vdW-DF2_zero_point_change_to_the_top_eV": -0.17, "rev-vdW-DF2_prefactor_over_the_top_at_300_°C_per_s": "2.0e+12", "log10_rate_constant_per_s": {"rev-vdW-DF2": [8.0, 8.8, 9.3], "r²SCAN+rVV10": [7.2, 8.1, 8.8], "optB88-vdW": [7.5, 8.4, 9.0], "RPBE": [5.8, 7.0, 7.8], "range": [2.2, 1.8, 1.5], "range_without_RPBE": [0.8, 0.7, 0.5]}}, "backward": {"rev-vdW-DF2_zero_point_change_to_the_top_eV": 0.02, "rev-vdW-DF2_prefactor_over_the_top_at_300_°C_per_s": "1.5e+13", "log10_rate_constant_per_s": {"rev-vdW-DF2": [-5.6, -2.3, 0.0], "r²SCAN+rVV10": [-6.8, -3.3, -0.8], "optB88-vdW": [-5.6, -2.3, 0.0], "RPBE": [-5.2, -2.0, 0.3], "range": [1.6, 1.3, 1.1], "range_without_RPBE": [1.2, 1.0, 0.8]}}}, "in_rev-vdW-DF2": {"apart": {"Mo(NH3)(OH)*": "Mo to 4 Mo; O to 1 Mo", "Mo(NH2)(OH)*": "Mo to 4 Mo; N to 1 Mo; O to 1 Mo", "H*": "H to 4 Mo"}, "along_the_path": {"before": {"eV_against_the_top_on_the_structures_mesh": -0.56, "parting_N2–H3_Å": 1.03, "bonded": "Mo to 4 Mo; O to 1 Mo"}, "top": {"eV_against_the_top_on_the_structures_mesh": 0.0, "parting_N2–H3_Å": 1.33, "bonded": "Mo to 4 Mo; N to 1 Mo; H to 1 Mo; O to 1 Mo"}, "after": {"eV_against_the_top_on_the_structures_mesh": -1.65, "parting_N2–H3_Å": 3.0, "bonded": "Mo to 4 Mo; N to 1 Mo; H to 5 Mo; O to 1 Mo"}}, "at_the_top": {"bonds_to_the_slab_Å": {"Mo1–Mo(s)": [2.31, 2.79, 2.82, 2.91], "N2–Mo(s)": [2.35], "H3–Mo(s)": [1.89], "O6–Mo(s)": [2.17]}, "own_bonds_Å": {"Mo1–N2": 2.17, "N2–H3": 1.33, "N2–H4": 1.03, "N2–H5": 1.03, "Mo1–O6": 2.03, "O6–H7": 0.98}, "bader_charge_e": -0.34, "bader_charges_e": {"Mo1": 0.56, "N2": -1.1, "H3": 0.06, "H4": 0.37, "H5": 0.37, "O6": -1.15, "H7": 0.54}, "work_function_eV": {"clean": 4.15, "with_it": 3.48}, "d_band_centre_of_the_bonded_atoms_when_clean_eV": -0.3, "largest_move_of_a_slab_atom_Å": 0.34, "wavenumbers_cm-1": "1117i 104 110 148 198 211 301 331 352 466 509 591 614 694 907 1131 1449 1517 3263 3376 3579", "structure_Å": "Mo1 0.00 0.00 1.57; N2 1.49 -1.49 2.09; H3 2.38 -2.11 1.32; H4 2.15 -1.13 2.80; H5 1.07 -2.36 2.44; O6 -1.27 1.55 1.92; H7 -0.85 2.35 2.31; Mo(s) -1.19 -1.12 -0.06; Mo(s) 1.59 1.62 -0.25; Mo(s) -1.28 1.75 -0.24; Mo(s) 1.73 -1.25 -0.23"}}, "doubts": ["Some of these results are doubtful; see the notes after them."], "notes_on_the_results": {"doubts": ["Mo(NH2)(OH)* had the program's warning on its electronic state: density in vacuum."]}, "run_times": ["a search for a fragment's poses with the learned potential PET-MAD (115 atoms): 1,380 s on 16 vCPUs (AMD EPYC).", "a search for a step's saddles with the learned potential PET-MAD (115 atoms): 1,522 s on 16 vCPUs (AMD EPYC).", "rev-vdW-DF2 search for a saddle and its ends in our DFT code, with the learned potential PET-MAD choosing the steps, 2 runs (115 atoms): 1,168 to 2,645 s each on 16 vCPUs (AMD EPYC, Intel Xeon).", "rev-vdW-DF2 relaxation of a slab in our DFT code (108 atoms): 56 s on 16 vCPUs (AMD EPYC).", "rev-vdW-DF2 single point on a slab in our DFT code, with a search for lower electronic states, 3 runs (108 to 115 atoms): 31 to 1,487 s each on 16 vCPUs (AMD EPYC, Intel Xeon).", "r²SCAN+rVV10 single point on a slab in our DFT code, with a search for lower electronic states, 2 runs (108 to 115 atoms): 227 to 319 s each on 16 vCPUs (AMD EPYC, Intel Xeon).", "optB88-vdW single point on a slab in our DFT code, with a search for lower electronic states, 2 runs (108 to 115 atoms): 88 to 95 s each on 16 vCPUs (AMD EPYC, Intel Xeon).", "RPBE single point on a slab in our DFT code, with a search for lower electronic states, 2 runs (108 to 115 atoms): 110 to 122 s each on 16 vCPUs (Intel Xeon).", "searches for saddles and their ends with a learned potential, and not DFT (115 atoms): 18 s on one shared H100.", "rev-vdW-DF2 force constants of an adsorbate by finite differences in our DFT code, 2 runs (115 atoms): 1,275 to 1,569 s each on 16 vCPUs (Intel Xeon)."]}